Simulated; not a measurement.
{"formula": "CaEuAu2Bi2", "space_group": "P3m1", "property": "electric field gradients and quadrupole couplings", "method": {"name": "r²SCAN+rVV10", "program": "dft", "known_error": "These runs use the DFT code's usual PAW data, as the ground state did."}, "notes": ["Spin–orbit coupling is left out, which can move the gradients at and beside Eu, Au and Bi. In our tests it moved some heavy elements' by next to nothing, and Bi's in Bi₂Se₃ by over half.", "We haven't compared a gradient at Eu with measurement, so the known error doesn't cover it.", "The gradients are those of the magnetic state, whose order, uneven filling of the orbitals or slight distortion can give a site a gradient or an asymmetry that the structure's symmetry forbids. Where it makes a site's atoms differ, the largest is given. An NQR line leaves out the hyperfine field of that order, which would split it.", "The remaining notes are on the crystal's structure and ground state.", "r²SCAN puts Eu's filled 4f levels too high, which narrows the gap of a compound of divalent Eu or closes it, and its volume can be 5% too small."], "caution": "The crystal's structure or ground state is in some doubt; see the notes after the results.", "values": {"sites": {"Ca": {"Vzz_1e21_V_per_m2": 0.64, "asymmetry": 0.0, "isotope": "43Ca", "quadrupole_coupling_size_MHz": 0.632, "highest_NQR_line_MHz": 0.135}, "Eu": {"Vzz_1e21_V_per_m2": 3.26, "asymmetry": 0.0, "isotope": "151Eu", "quadrupole_coupling_size_MHz": 71.3, "highest_NQR_line_MHz": 21.4}, "Au1": {"Vzz_1e21_V_per_m2": 7.19, "asymmetry": 0.0, "isotope": "197Au", "quadrupole_coupling_size_MHz": 95.1, "highest_NQR_line_MHz": 47.5}, "Au2": {"Vzz_1e21_V_per_m2": 12.5, "asymmetry": 0.0, "isotope": "197Au", "quadrupole_coupling_size_MHz": 166, "highest_NQR_line_MHz": 82.9}, "Bi1": {"Vzz_1e21_V_per_m2": -4.97, "asymmetry": 0.0, "Vzz_axis": "along c (towards a neighbouring Au)", "isotope": "209Bi", "quadrupole_coupling_size_MHz": 50.7, "highest_NQR_line_MHz": 8.45}, "Bi2": {"Vzz_1e21_V_per_m2": -5.45, "asymmetry": 0.0, "Vzz_axis": "along c", "isotope": "209Bi", "quadrupole_coupling_size_MHz": 55.6, "highest_NQR_line_MHz": 9.26}}}, "structure": {"cell": {"a": 4.811, "c": 7.871}, "sites": [["Ca", "1a", 0, 0, 0], ["Eu", "1a", 0, 0, 0.4971], ["Au", "1b", "1/3", "2/3", 0.1755], ["Au", "1c", "2/3", "1/3", 0.6934], ["Bi", "1b", "1/3", "2/3", 0.7797], ["Bi", "1c", "2/3", "1/3", 0.2724]], "relaxed_in": "r²SCAN+rVV10", "starting_structure": "a calculated one from the Open Quantum Materials Database"}, "ground_state": {"method": "r²SCAN+rVV10", "program": "dft", "energy_above_hull_meV_per_atom": 20, "magnetic_order": "ferromagnetic", "kind_of_order_is_decided_in_this_method": false}, "notes_on_the_results": {"notes": ["The gradients are for atoms at rest. Vzz is the tensor's principal value of largest size. A coupling is the size of eQVzz/h, for the isotope's tabulated quadrupole moment Q (Stone, IAEA, INDC(NDS)-0833, 2021, and for Bi arXiv:2503.19488). A site's number counts its element's sites in the structure's order.", "By Löwdin's projections in the DFT code, Bi1's p orbital along the axis of Vzz holds 1.29 electrons, and the two across it 1.27 each on average; Bi2's p orbital along the axis of Vzz holds 1.27 electrons, and the two across it 1.26 each on average. These counts move charge from anions to cations, so they compare only between sites with like neighbours, and to about 0.03 electron. In our tests an imbalance of under 0.2 electron followed the gradient poorly.", "The gradient at Au1 and Au2 is less sure than the known error says. Those of linear gold(I) were 11 to 38% too small, and those of square-planar gold(III) up to 1.9 mm/s off, most of all where the measured one is near zero.", "At Ca, Eu, Au1 and Au2, a coarser mesh of k-points may change the gradient by up to a quarter, or by 0.04 × 10²¹ V/m² where it is small.", "The remaining notes are on the crystal's structure and ground state.", "The magnetic order is undecided, since the lowest states are too close to rank with confidence.", "Spin–orbit coupling takes the ground state's density of states at the Fermi level from 0.07 to 0.10 per eV per atom.", "r²SCAN+rVV10 can choose the wrong magnetic order in a metal."]}, "run_times": {"this_property": ["r²SCAN+rVV10 single point with electric field gradients (6 atoms, 3,087 k-points, spin-polarised): 3.3 min on 16 vCPUs (Intel Xeon).", "r²SCAN+rVV10 single point with electric field gradients on a coarser k-mesh as a check (6 atoms, 1,352 k-points, spin-polarised): 5.5 min on 4 vCPUs (Intel Xeon).", "r²SCAN+rVV10 single point (6 atoms, 800 k-points, spin-polarised): 40 s on 16 vCPUs (Intel Xeon).", "Together these used 86 vCPU-minutes."]}}